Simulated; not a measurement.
{"formula": "YAlO3", "space_group": "Pmc2_1", "property": "Bader charges", "method": {"name": "r²SCAN, with Bader's analysis of the density", "program": "our DFT code", "known_error": "In our tests on over 100 crystals, our DFT code's and VASP's mean charges of an element differed by 0.01 e in the median, and by about 0.3 e at most, in perchlorates, where our DFT code's match a calculation with all the electrons."}, "notes": ["Sites are numbered by element in the order of the structure's list, and are given only where an element's atoms differ by 0.05 e or more.", "A Bader charge is not an oxidation state: in a salt it's usually smaller, and in an alloy it also counts how the atoms share the space.", "Our own script averages the atoms' charges, and gives any maximum of the density on a bond between two like atoms of a non-metal or metalloid to those atoms.", "The remaining notes are on the crystal's structure and ground state.", "The gap in r²SCAN is typically 20 to 30% too narrow, by our tests."], "caution": "The crystal's structure or ground state is in some doubt; see the notes after the results.", "values": {"mean_charges_e": {"Y": 2.23, "Al": 2.58, "O": -1.6}, "charges_of_unlike_sites_e": {"O1": -1.63, "O2": -1.55, "O3": -1.63}, "mean_basin_volumes_Å3": {"Y": 12.1, "Al": 3.3, "O": 13.1}}, "structure": {"cell": {"a": 3.47, "b": 5.696, "c": 5.535}, "sites": [["Y", "2a", 0, 0.1615, 0], ["Al", "2b", 0.5, 0.3126, 0.4565], ["O", "2a", 0, 0.2378, 0.4056], ["O", "2b", 0.5, 0.0852, 0.7089], ["O", "2b", 0.5, 0.4131, 0.1129]], "relaxed_in": "r²SCAN", "starting_structure": "a calculated one from the Alexandria database"}, "ground_state": {"method": "r²SCAN", "program": "our DFT code", "energy_above_hull_meV_per_atom": 79, "magnetic_order": "none"}, "notes_on_the_results": {"notes": ["The remaining notes are on the crystal's structure and ground state.", "The crystal lies 79 meV per atom above another structure of this formula, one from the Materials Project in space group Pnma."]}, "run_times": {"this_property": ["Our DFT code, r²SCAN single point with Bader charges (10 atoms, 350 k-points): 17 s on 4 vCPUs (AMD EPYC)."]}}